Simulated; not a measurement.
{"formula": "AgAuF3", "space_group": "Pmmn", "property": "relaxed structure and formation energy", "method": {"name": "r²SCAN", "program": "dft", "known_error": "On oxides and halides in our tests, it missed measured formation enthalpies by 0.07 eV per atom and volumes by 1% on average. Its competing phases and elements may have used any of our builds. Put on one zero, their energies agreed within 0.13 meV per atom in nine of ten, but about one magnetic run in fifty ended in another state."}, "notes": ["The values with spin–orbit coupling rest on a further run, with no atom moved and the spins started along c. All the others leave it out.", "The hull is built from a list of measured and predicted phases of these elements, in the same method. Most of those were relaxed by a learned potential and then loosely by DFT, which in a few left the potential's cell as it was.", "In our tests the cohesive energies of 22 transition metals missed by 0.4 eV per atom on average, and a compound carries its elements' errors in proportion.", "A label such as F1 counts that element's sites, in the structure's order.", "The formation energy is relative to fcc Ag, fcc Au and F₂ molecules.", "Its gap is called direct or indirect in the zone of the magnetic cell, which is twice as large as the crystal's primitive cell and folds its bands.", "r²SCAN can choose the wrong magnetic order, or give one to a crystal that really has none."], "caution": "Some of these results are doubtful; see the notes after them.", "structure": {"origin_choice": 2, "cell": {"a": 5.296, "b": 6.574, "c": 4.283}, "sites": [["Ag", "2a", 0.25, 0.25, 0.1024], ["Au", "2b", 0.25, 0.75, 0.6079], ["F", "2b", 0.25, 0.75, 0.1112], ["F", "4e", 0.25, 0.0541, 0.6162]], "relaxed_in": "r²SCAN", "before_relaxation": {"source": "a calculated one from the Alexandria database", "space_group": "P2_1/m", "cell": {"a": 4.314, "b": 6.728, "c": 6.117, "beta": 109.83}, "sites": [["Ag", "2e", 0.1257, 0.25, 0.2481], ["Au", "2e", 0.3763, 0.25, 0.7554], ["F", "2e", 0.8914, 0.25, 0.7873], ["F", "4f", 0.3721, 0.5517, 0.7476]]}}, "values": {"formation_energy_eV_per_atom": -1.065, "energy_above_hull_meV_per_atom": 122, "cohesive_energy_eV_per_atom": 2.85, "band_gap_eV": 0.39, "gap_is_direct": false, "least_direct_gap_eV": 0.59, "density_g_per_cm3": 8.06, "volume_Å3_per_atom": 14.91, "magnetic_order": "antiferromagnetic", "kind_of_order_is_decided_in_this_method": true, "net_moment_μB_per_formula_unit": 0.0, "formation_energy_with_spin_orbit_eV_per_atom": -1.071, "band_gap_with_spin_orbit_eV": 0.31, "dimensions_of_bonding": 3, "is_polar": false, "nearest_neighbours_Å": {"Au–F": 2.0, "Ag–F": 2.45}, "neighbours": {"Ag": "6 F (2 at 2.45, 2 at 2.55 and 2 at 2.80 Å) and 2 Au at 2.92 Å [2 more F at 3.29 Å]", "Au": "4 F (2 at 2.00, 1 at 2.13 and 1 at 2.16 Å) and 2 Ag at 2.92 Å [AuF₄ square]", "F1": "2 Au at 2.13 and 2.16 Å (180° apart) and 2 Ag at 2.80 Å", "F2": "1 Au at 2.00 Å and 2 Ag at 2.45 and 2.55 Å"}, "lowest_mixture_of_other_formulas": [{"formula": "AgAuF4", "space_group": "I4/mcm", "share_of_atoms": 0.8, "formation_energy_eV_per_atom": -1.29, "structure_is_from": "the Materials Project"}, {"formula": "AgF", "space_group": "P6_3/mmc", "share_of_atoms": 0.133, "formation_energy_eV_per_atom": -1.159, "structure_is_from": "our own calculations"}, {"formula": "Au", "share_of_atoms": 0.067}], "energy_above_that_mixture_meV_per_atom": 122}, "notes_on_the_results": {"notes": ["DFT reaches this structure both by itself and after a learned potential has taken the relaxation's first steps. No distortion of lower symmetry was looked for, except any that an order of spins or orbitals brings, so the crystal may be unstable against one.", "The crystal's relaxation began in space group P2_1/m with 10 atoms in the primitive cell, and ended within 0.03 Å of the higher symmetry of space group Pmmn.", "Through its 6 F, Ag shares edges with 2 Ag, and corners with 2 Ag (Ag–F–Ag 142°) and 8 Au. Through its 4 F, Au shares corners with 8 Ag and 2 Au (Au–F–Au 180°).", "The AgF in the mixture lies 20 meV per atom below a measured form, which is in space group Fm-3m (COD 9008598).", "Another structure of this formula, one built by analogy with a form of AgCuF₃, in space group R-3c, lies 104 meV per atom above the crystal.", "In r²SCAN, a gap as narrow as this crystal's is often half the real one, or less."]}, "run_times": {"relaxation_and_ground_state": ["The learned potential PET-MAD, first guess at the structure, which DFT may not use (10 atoms): 19 s on 4 vCPUs (AMD EPYC).", "r²SCAN single point, 13 runs (10 atoms): from 7 s (120 k-points, light settings) to 25 s (120 k-points, spin-polarised, light settings) on 4 vCPUs, summing to 3.0 min.", "r²SCAN single point, 6 runs (20 atoms, spin-polarised, light settings): from 6 s (60 k-points) to 38 s (63 k-points) on 16 vCPUs, summing to 84 s.", "r²SCAN relaxation, 8 runs: from 5 s (10 atoms, 96 k-points, 2 steps) to 33 s (20 atoms, 288 k-points, spin-polarised, 2 steps) on 16 vCPUs, summing to 2.0 min.", "r²SCAN single point with band energies, 7 runs (20 atoms, spin-polarised): from 9 s (40 k-points, bands at 16 k-points) to 48 s (288 k-points, bands at 122 k-points) on 16 vCPUs, summing to 2.8 min.", "r²SCAN+SOC single point with band energies (20 atoms, 40 k-points, bands at 16 k-points): 31 s on 16 vCPUs (AMD EPYC).", "Together these used 2.0 vCPU-hours."]}}